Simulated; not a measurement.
{"formula": "YCuTeS", "space_group": "P2_1/c", "property": "point defect", "of": {"defect": "F on Te's site"}, "method": {"name": "HSE06 supercell at one k-point, with the atoms held where r²SCAN left them after a search in PBEsol, and corrected for its size", "program": "VASP 6.6.1, with our DFT code for the band gap and the permittivities, and pydefect 0.10.1 for the correction"}, "notes": ["Charges from +1 to −1 were calculated, in a supercell of 48 atoms whose images lie 9.7 Å apart. There, at one mean-value k-point, away from Γ, VASP relaxed twelve defect structures with PBEsol, and then, with r²SCAN, the best at each charge that the defect held. A relaxation stops, often at its first step in the second functional, once it is predicted to gain under 4 meV more in the first or 8 meV in the second, and that gain is counted. One that runs out of steps may have up to 50 meV left. The size correction (after Kumagai and Oba) uses a static permittivity of 20 to 37 by axis.", "Only the nearest neighbours are listed, so longer bonds may be left out.", "The remaining notes are on the crystal's structure and ground state.", "r²SCAN puts Cu's and Ag's filled d levels too high, so such a compound's gap is typically 0.6 to 1.1 eV too narrow, and can close.", "With spin–orbit coupling a gap in r²SCAN is usually too narrow, so it needn't be nearer the real one than the gap without."], "caution": "Some of these results are doubtful; see the notes after them.", "values": {"host_band_gap_eV": 1.13, "stable_charges": [1, -1], "further_charges_may_be_stable": true, "transition_levels": [{"charges": "+1/-1", "above_valence_band_eV": 1.04, "below_conduction_band_eV": 0.09}]}, "structure": {"cell": {"a": 6.309, "b": 7.42, "c": 7.441, "beta": 92.73}, "sites": [["Y", "4e", 0.1377, 0.0227, 0.2699], ["Cu", "4e", 0.4229, 0.6543, 0.4637], ["Te", "4e", 0.3791, 0.1115, 0.7242], ["S", "4e", 0.0774, 0.7322, 0.4993]], "relaxed_in": "r²SCAN", "starting_structure": "a guess, made by putting other elements into another crystal's structure, and relaxing or resizing it with learned potentials"}, "ground_state": {"method": "r²SCAN", "program": "our DFT code", "energy_above_hull_meV_per_atom": 35, "magnetic_order": "none"}, "notes_on_the_results": {"notes": ["VASP then ran HSE06 on three of the defect's structures and on the perfect cell, with the atoms held. Those are the states that were stable in r²SCAN or might become so, and the hybrid hasn't tested any other charge. The valence-band top is the perfect cell's highest level, moved by r²SCAN's step from its k-point to the true top, and the gap of 1.1 eV is HSE06's by our DFT code. These values leave out spin–orbit coupling, which narrows the ground state's gap by 0.10 eV.", "As the Fermi level rises through the gap, the defect's charge goes from +1 to −1. (+1/−1) lies 1.04 eV above the valence-band top and 0.09 eV below the conduction-band bottom. It takes more than one electron at once, but there the charge 0 lies 0.08 eV higher by a hydrogen-like estimate, so near that a negative U isn't shown.", "Counting from the valence-band top, the study from r²SCAN's energies, in the same gap, has (+1/−1) at 0.96 eV.", "At a charge of +1, it has 2 Y at 2.24 to 2.34 Å, where Te had 3 Cu at 2.59 to 2.66 Å and 3 Y at 3.14 to 3.41 Å (of which 1 Y is now 4.59 Å away and 3 Cu are now 3.41 to 4.15 Å away), and lies 1.1 Å off the site, and one Cu atom has moved 1.3 Å away from the defect's site. At a charge of −1, it has 2 Y at 2.22 to 2.26 Å, where Te had 3 Cu at 2.59 to 2.66 Å and 3 Y at 3.14 to 3.41 Å (of which 2 Y are now 3.54 to 4.36 Å away and 3 Cu are now 2.93 to 3.50 Å away), and lies 1.6 Å off the site, and one Cu atom has moved 1.1 Å towards the defect's site.", "The level (+1/−1) lies so near the conduction-band bottom that the charge −1 may not be stable."], "on_the_method": {"known_error": "Twenty donors' levels were 0.13 eV from measured ones on average, but the eight deeper than 0.1 eV were 0.3 off and the worst 1.2."}}, "run_times": {"this_property": ["Our DFT code, r²SCAN single point (16 atoms, 36 k-points): 15 s on 4 vCPUs (Intel Xeon).", "Our DFT code, HSE06 single point with band energies (16 atoms, 54 k-points, bands at 1 k-point): 4.4 min on 16 vCPUs (AMD EPYC).", "Our DFT code, HSE06 single point (16 atoms, 54 k-points): 3.6 min on 16 vCPUs (AMD EPYC).", "Our DFT code, r²SCAN single point with band energies (16 atoms, 54 k-points, bands at 4 k-points): 19 s on 4 vCPUs (Intel Xeon).", "Our DFT code, r²SCAN DFPT Γ-point phonons, permittivity and Born charges with their ground state (16 atoms, 108 k-points, 441-point k-mesh for the density and further k-points of its own for the field's response): 6.4 min on 16 vCPUs (AMD EPYC).", "pydefect, finite-size charge corrections, 12 runs: 2 to 3 s each on 4 vCPUs, summing to 26 s.", "Its runs, timed or not, include those on the perfect crystal, and the semilocal search for the defect's structures."]}}